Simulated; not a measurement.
{"formula": "BiI3", "space_group": "R-3", "property": "the gap in a hybrid made for molecules, with unscreened exchange at long range", "method": {"name": "a long-range corrected hybrid, starting from the crystal as relaxed in r²SCAN+rVV10", "program": "dft", "settings": {"hybrid": "LC-wPBE"}, "run_in": "LC-ωPBE", "as_run": ["The DFT code calculated the crystal as relaxed in r²SCAN+rVV10, with no atom moved, in LC-ωPBE, which has no exact exchange at short range and 100% at long range, on PBE."], "in_general": "CAM-B3LYP (Yanai et al., 2004) and LC-ωPBE (Vydrov and Scuseria, 2006) lack a crystal's screening. Spin–orbit coupling and zero-point motion are left out. Allowing for those, in our tests CAM-B3LYP's gaps were 1 to 3 eV too wide in semiconductors and main-group oxides, and LC-ωPBE's 4 to 5, reaching 5 and 7 with partly filled d shells. CAM-B3LYP was within about 1 eV in alkali halides and alkaline-earth fluorides. The DFT code gives the levels and the moments. Our own scripts find the band edges, taking levels between the k-mesh's points from a like hybrid of shorter range.", "caveats": ["Spin–orbit coupling, which is left out, may narrow this gap. In our tests on 266 insulators with bismuth, pooled over methods from PBE and r²SCAN to hybrids and G₀W₀, it took 0.45 eV off the gap in the median, and up to 1.7."]}, "notes": ["The DFT code calculated the crystal as relaxed in r²SCAN+rVV10, with no atom moved, in LC-ωPBE, which has no exact exchange at short range and 100% at long range, on PBE."], "values": {"band_gap_by_LC-ωPBE_in_eV": 7.33}, "structure": {"cell": {"a": 7.55, "c": 20.871}, "sites": [["Bi", "6c", 0, 0, 0.1666], ["I", "18f", 0.0033, 0.3353, 0.9198]], "relaxed_in": "r²SCAN+rVV10", "starting_structure": "a measured one from the Crystallography Open Database"}, "notes_on_the_results": {"notes": ["Band gap (LC-ωPBE): 7.33 eV, direct, at the zone-boundary point k = (0, 0, 1.5). Spin–orbit coupling, which is left out, may narrow this gap. In our tests on 266 insulators with bismuth, pooled over methods from PBE and r²SCAN to hybrids and G₀W₀, it took 0.45 eV off the gap in the median, and up to 1.7. r²SCAN+rVV10's own gap is 2.72 eV, from a point near k = (0.09, 0.11, 0.76) to a point near k = (0, 0, 1), and its least direct gap is 2.74 eV. Here k is in the reciprocal axes of the conventional cell."]}, "run_times": {"this_calculation": ["LC-ωPBE single point (8 atoms, 3×3×3 k-mesh): 37 s on 16 vCPUs (AMD EPYC).", "The DFT code, double-range-separated hybrid single point with band energies (8 atoms, 3×3×3 k-mesh, bands at 6 k-points): 81 s on 16 vCPUs (AMD EPYC).", "Together these used 31 vCPU-minutes."]}}